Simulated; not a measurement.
{"what": "The least recoil energy that knocks HfF off a surface, as in sputtering and in the ion step of plasma atomic layer etching", "surface": "a rearranged form of amorphous HfO₂ with F", "kick": "It's given to the group HfF, led by its Hf, along the outward normal. All its atoms get the same velocity, whereas a real collision usually hits one. Of a recoil of the Hf alone, only 90% would be the motion of the group as a whole, so its threshold could be quite different.", "series": "Other records change the material, its ending, the modifier, its coverage, the kicked atoms or the angle.", "method": "Born–Oppenheimer molecular dynamics in plane-wave PAW DFT, with r²SCAN in VASP, a cutoff of 400 eV and no dipole correction. It has Γ alone, Gaussian smearing of 0.08 eV, whose free energy it follows, and the PAW files F, H, Hf_pv and O.", "search": "The kicked atoms are given one common velocity, and the rest start still, at 0 K. Velocity Verlet moves them on VASP's forces, with no thermostat and a time step that keeps each move under about 0.1 Å. As bonds stretch, the electrons are solved again from spin-polarised starts, and a lower state is taken. A trial near the threshold then goes back to about where that state became the lower. The energy that it still gains is added to the outward motion of the kicked atoms and their ligands. A trial ends once the leading atom has turned back, or has come clear, with whatever it carries, by 2.5 Å more than the covalent radii's sum and at least 4 Å, or by 0.8 Å less once it's over the whole slab and pulled by under 0.2 eV/Å. One that does neither in 1.6 ps or 700 steps, or that nears the slab's next image, counts as not leaving. One that is clear counts as leaving if it has energy to spare. That is its kinetic energy along the normal, less the binding that remains and the numerical drift of the total energy, of which a hot molecule, or one with atoms that weren't kicked, is charged only its rise's share. The binding comes from the slab and the fragment calculated apart, each neutral and as it stands. Kicks are tried until one that takes it off and one that doesn't lie within 6%. That assumes that a stronger kick never does less, which can fail where the atom runs into others or can take them with it. Where that seemed likely, a weaker kick was tried too.", "limits": "This is one site and one direction, and counts only the first flight. What leaves is taken to be neutral, and the electrons stay in their lowest state that was found. Their total spin is free to change, which a real flight may be too quick for, and would then cost more. There are no vibrations, which would spread the threshold, and no spin–orbit coupling, which would lower it for a heavy open-shell atom. It isn't the ion energy at which sputtering begins, since an ion passes on only part of its energy, and that has to be turned outwards.", "check_against_measurements": "Three thresholds in r²SCAN were checked against electron-beam damage. A threshold's largest part is the energy to free an atom, which was checked by 24 elements' cohesive energies, without zero-point or spin–orbit terms. In r²SCAN those are a mean of 0.36 eV (6%) off, and the differences between elements 0.51 eV (25%), of which 94% have the right sign. The three thresholds meet the marks that were set beforehand, and those differences miss theirs, of 20%. Neither check has a surface of this sort, so it's unchecked.", "slab": "Hf₂₈F₈H₆O₅₅, over 119 Å². The slab was cut from a glass that the learned potential PET-MAD-S 1.6 quenched from the melt, and that r²SCAN+rVV10 relaxed to zero stress. Its lower part is held, and carries three split water molecules. That potential placed the water, and annealed the slab, and r²SCAN+rVV10 then chose among several forms. The top's F atoms took the places of the hydroxyls from four split water molecules. This is one patch of 1.2 nm² of one glass, whose sites differ from each other and from other patches'. All that, and any count in its name, describes the surface as it was first made. A further search with nothing added, on learned potentials and then in DFT, found a rearranged form, which is the start here. Its energy against the first, in eV a cell, is -0.29 in r²SCAN+rVV10, -0.28 in RPBE and -0.23 in rev-vdW-DF2. Back bonds broken: 5 Hf–F and 4 Hf–O. New ones: 3 Hf–O and 4 Hf–F. A real surface needn't have this form. Its lattice is r²SCAN+rVV10's, from our DFT code. Its free atoms were relaxed in r²SCAN in VASP, to a largest force of 0.04 eV/Å.", "threshold_in_r²SCAN": {"eV": 16.6, "between_eV": [16.29, 17.19], "found": "where the spare energy vanishes, by interpolation", "the_Hf_leaves_just_above_it_as": "HfF₃O"}, "the_kicked_atoms": {"about": "In r²SCAN, before the kick. Bonds are judged by distance, up to 1.25 times the covalent radii's sum, but none is counted between a compound's cations, and only one for an H on a non-metal. Bader's charges scatter by about 0.1 e between like atoms.", "kicked_mass_Da": 197.5, "depth_of_the_Hf_under_the_highest_atom_Å": 1.9, "bonds_to_the_rest_Å": {"Hf–O": [1.95, 2.1], "Hf–F": [2.1, 2.11, 2.17]}, "bonds_within_the_group_Å": {"Hf–F": [1.9]}, "Bader_charges_e": {"the_kicked_Hf": 2.71, "the_whole_group": 2.03, "mean_of_the_atoms_that_hold_it": {"F": -0.74, "O": -1.27}}, "the_slab's_gap_on_these_k_points_eV": 4.32}, "frozen_removal_energy": {"about": "The energy to take the kicked atoms far away with every atom frozen, theirs and the slab's, as single points on the r²SCAN structure. The slab and the free atoms are each neutral, and each the lowest that a few starting spins led to. The other methods start from r²SCAN's electronic states, and only rVV10 has long-range dispersion. Nothing relaxes, so it's more than a desorption energy.", "eV": {"r²SCAN": 20.04, "r²SCAN+rVV10": 20.31, "PBEsol": 19.75, "RPBE": 17.78, "HSE06": 20.33}, "the_methods": "agree that it costs energy", "spread_eV": 2.55, "spread_%_of_r²SCAN's": 12.7, "moments_in_r²SCAN_μB": {"free HfF": 1, "the slab that is left": 3.0}}, "trials_in_r²SCAN": [{"kick_eV": 16.29, "outcome": "HfF₃O comes clear, but would fall back", "after_fs": 287, "steps_calculated": 108, "highest_rise_of_the_group's_centre_Å": 4.26, "kinetic_energy_along_the_normal_eV": 0.93, "binding_that_remains_eV": 1.07, "spare_eV": -0.3, "gained_by_changes_of_spin_state_eV": 0.03, "drift_of_the_total_energy_%_of_the_kick": 2.3}, {"kick_eV": 17.19, "outcome": "HfF₃O leaves", "after_fs": 236, "steps_calculated": 92, "highest_rise_of_the_group's_centre_Å": 4.22, "kinetic_energy_along_the_normal_eV": 1.63, "binding_that_remains_eV": 0.81, "spare_eV": 0.63, "gained_by_changes_of_spin_state_eV": 0.03, "drift_of_the_total_energy_%_of_the_kick": 2.2}, {"kick_eV": 17.42, "outcome": "HfF₃O leaves", "after_fs": 232, "steps_calculated": 91, "highest_rise_of_the_group's_centre_Å": 4.25, "kinetic_energy_along_the_normal_eV": 1.79, "binding_that_remains_eV": 0.76, "spare_eV": 0.82, "gained_by_changes_of_spin_state_eV": 0.03, "drift_of_the_total_energy_%_of_the_kick": 2.4}, {"kick_eV": 21.98, "outcome": "HfF₃O leaves", "after_fs": 162, "steps_calculated": 89, "highest_rise_of_the_group's_centre_Å": 4.18, "kinetic_energy_along_the_normal_eV": 5.05, "binding_that_remains_eV": 1.04, "spare_eV": 3.82, "gained_by_changes_of_spin_state_eV": 0.03, "drift_of_the_total_energy_%_of_the_kick": 1.7}, {"kick_eV": 28.36, "outcome": "HfF₃O leaves", "after_fs": 121, "steps_calculated": 76, "highest_rise_of_the_group's_centre_Å": 3.91, "kinetic_energy_along_the_normal_eV": 8.55, "binding_that_remains_eV": 0.72, "spare_eV": 7.62, "gained_by_changes_of_spin_state_eV": 0.04, "drift_of_the_total_energy_%_of_the_kick": 1.3}], "the_slowest_flight_that_left": {"about": "In r²SCAN, after the kick of 17.19 eV. The rise, the kinetic energy and the pull are along the normal, for the centre of mass of the kicked atoms with any ligands that hung on them, less any that have broken away. Their moment is that within the PAW spheres, which hold only part of it.", "columns": ["fs", "rise_Å", "kinetic_energy_eV", "the_cell's_potential_energy_eV", "pull_back_eV_per_Å", "moment_μB"], "rows": [[14.19, 0.57, 15.25, 1.75, 5.96, 0.0], [26.34, 1.01, 12.01, 4.04, 8.3, 0.0], [42.59, 1.51, 7.62, 6.56, 8.88, 0.0], [65.9, 2.05, 3.9, 9.07, 4.51, 0.0], [94.03, 2.51, 1.93, 11.12, 2.34, 0.0], [129.9, 3.01, 1.97, 11.65, 1.78, 0.0], [168.64, 3.52, 1.8, 11.88, 1.16, 0.0], [215.41, 4.02, 1.07, 12.38, 0.38, 0.0]], "hardest_pull_eV_per_Å": 8.98, "at_a_rise_of_Å": 1.44, "as_HfF₃O_comes_clear": {"angle_from_the_normal_deg": 16, "kinetic_energy_of_its_sideways_motion_eV": 0.14, "kinetic_energy_of_its_rotation_and_vibration_eV": 1.81, "kinetic_energy_of_the_slab_eV": 1.64, "largest_move_of_an_atom_of_the_slab_Å": 1.35}}, "tests_of_the_method": {"The frozen removal energy in r²SCAN on a shifted 2×2 mesh": {"eV": 20.04, "difference_eV": 0.0, "difference_%": 0.0}}, "structure": {"about": "In Å, with atoms counted from 0.", "cell": [[11.045, 0.0, 0.0], [-0.301, 10.819, 0.0], [0.0, 0.0, 27.0]], "symbols": ["O", "O", "O", "Hf", "Hf", "O", "O", "O", "Hf", "O", "Hf", "Hf", "O", "O", "O", "O", "O", "Hf", "O", "Hf", "Hf", "O", "O", "O", "O", "O", "O", "Hf", "O", "O", "Hf", "O", "Hf", "Hf", "O", "Hf", "O", "O", "O", "Hf", "O", "H", "H", "O", "H", "H", "O", "H", "H", "O", "Hf", "O", "O", "O", "O", "O", "Hf", "Hf", "O", "O", "Hf", "O", "O", "Hf", "O", "O", "O", "O", "Hf", "O", "Hf", "O", "Hf", "O", "O", "O", "O", "Hf", "Hf", "Hf", "Hf", "O", "O", "O", "Hf", "O", "O", "Hf", "O", "F", "F", "F", "F", "F", "F", "F", "F"], "positions": [[4.261, 1.958, 4.916], [9.528, 8.735, 4.066], [10.165, 4.413, 4.75], [1.026, 4.792, 4.981], [-0.088, 9.996, 4.558], [4.146, 7.474, 2.655], [6.901, 8.256, 4.61], [1.971, 3.436, 3.627], [3.057, 7.979, 4.209], [5.046, 4.194, 6.951], [2.333, 1.742, 4.914], [5.618, 2.347, 6.356], [9.872, 0.572, 5.287], [7.57, 2.533, 5.751], [1.544, 9.102, 3.87], [0.983, 5.385, 6.872], [2.018, 6.307, 4.3], [8.725, 8.243, 5.782], [9.403, 6.454, 6.39], [8.717, 4.309, 6.109], [5.617, 9.168, 6.042], [10.53, 9.066, 6.431], [4.279, 2.08, 8.061], [5.564, 0.263, 6.567], [1.72, 0.124, 5.932], [3.958, 7.954, 6.117], [6.887, 7.56, 6.973], [8.797, 1.012, 6.78], [7.66, 9.826, 6.836], [9.74, 2.813, 7.216], [-0.152, 6.857, 7.828], [7.726, 4.499, 7.956], [0.732, 10.249, 7.7], [0.517, 3.438, 7.92], [1.548, 3.061, 6.13], [6.206, 5.764, 7.69], [1.466, 8.172, 7.661], [6.846, 1.814, 8.203], [5.192, 9.052, 8.168], [3.387, 7.977, 8.179], [6.962, 5.309, 5.578], [6.879, 6.044, 4.958], [6.892, 8.544, 3.691], [1.034, 0.885, 3.479], [0.503, 1.544, 3.021], [2.618, 3.776, 3.006], [4.565, 9.685, 4.312], [4.377, 10.627, 4.22], [3.936, 6.808, 2.0], [4.203, 6.122, 8.364], [4.117, 3.97, 8.887], [9.34, 8.107, 8.722], [10.046, 0.166, 8.223], [10.321, 5.041, 8.634], [5.953, 4.482, 9.737], [2.828, 10.212, 8.556], [5.167, 0.314, 8.62], [7.329, 8.74, 8.744], [1.03, 1.487, 8.36], [3.914, 2.91, 10.747], [7.561, 3.059, 9.532], [0.014, 3.142, 10.22], [0.304, 6.939, 9.972], [4.168, 5.135, 13.059], [6.681, 6.936, 9.401], [0.474, 9.853, 9.813], [4.488, 0.225, 10.586], [6.652, 10.527, 9.459], [10.85, 1.036, 10.013], [8.386, 4.327, 10.929], [10.236, 5.162, 10.618], [8.921, 1.67, 10.139], [2.337, 10.256, 10.636], [2.143, 4.015, 9.125], [6.62, 1.96, 10.96], [7.881, 8.942, 10.768], [2.853, 8.084, 10.148], [9.881, 8.529, 10.697], [7.097, 5.898, 11.015], [7.922, 0.174, 11.118], [4.931, 1.677, 11.947], [1.68, 1.256, 11.065], [9.631, 10.535, 11.385], [0.765, 5.079, 11.804], [1.922, 3.43, 11.099], [8.991, 6.693, 11.238], [3.169, 5.389, 11.235], [1.869, 6.945, 11.468], [5.827, 5.974, 12.466], [2.175, 9.085, 12.245], [5.255, 3.341, 13.138], [3.746, 0.671, 13.103], [6.595, 0.204, 12.667], [0.066, 7.921, 12.258], [2.703, 3.533, 13.038], [2.841, 6.756, 13.292], [4.176, 5.231, 14.954]], "held_atoms": [0, 1, 2, 3, 4, 5, 6, 7, 8, 9, 10, 11, 12, 13, 14, 15, 16, 17, 18, 19, 20, 21, 22, 23, 24, 25, 26, 27, 28, 29, 30, 31, 32, 33, 34, 35, 36, 37, 38, 39, 40, 41, 42, 43, 44, 45, 46, 47, 48], "kicked_atoms": [63, 96], "direction_of_the_kick": [0, 0, 1], "moves_of_over_0.2_Å_by_the_end_of_the_trial_at_17.19_eV": {"O 59": [-0.03, -0.18, 0.63], "Hf 60": [-0.15, -0.12, 0.13], "Hf 63": [0.5, -0.03, 4.33], "Hf 72": [0.02, 0.12, 0.2], "O 73": [0.1, -0.28, -0.05], "O 74": [-0.17, -0.17, 0.07], "Hf 80": [0.04, -0.36, 0.37], "O 81": [-0.13, -0.08, 0.18], "O 83": [-0.2, -0.14, 0.25], "Hf 84": [0.09, 0.16, 0.08], "O 86": [-0.49, 0.05, -0.29], "Hf 87": [-0.14, 0.21, -0.09], "O 88": [-0.57, 0.05, 3.37], "F 90": [0.6, -0.98, 0.71], "F 91": [-0.24, -0.45, -0.05], "F 92": [-0.19, -0.47, -0.08], "F 94": [0.22, 0.85, 4.28], "F 95": [1.44, -0.11, 5.0], "F 96": [1.72, -1.57, 3.12]}}, "run_times": ["r²SCAN relaxation in VASP (97 atoms): 1,120 s on 16 vCPUs (Intel Xeon).", "single point in VASP (r²SCAN), 9 runs (92 to 97 atoms): 115 to 2,542 s each on 16 vCPUs (AMD EPYC, Intel Xeon).", "single points of a free atom or molecule in VASP, in several spin states (r²SCAN), 6 runs (2 to 5 atoms): 85 to 339 s each on 16 vCPUs (AMD EPYC, Intel Xeon).", "a leg of a r²SCAN trajectory in VASP, 22 runs (97 atoms): 2,165 to 7,082 s each on 16 vCPUs (AMD EPYC, Intel Xeon).", "single points in VASP (r²SCAN, r²SCAN+rVV10, PBEsol, RPBE), 2 runs (95 to 97 atoms): 378 to 1,680 s each on 16 vCPUs (AMD EPYC, Intel Xeon).", "single points of a free atom or molecule in VASP, in several spin states (r²SCAN, r²SCAN+rVV10, PBEsol, RPBE) (2 atoms): 147 s on 16 vCPUs (AMD EPYC).", "r²SCAN single point in VASP, with Bader's charges by critic2 (97 atoms): 179 s on 16 vCPUs (AMD EPYC).", "single points in VASP (r²SCAN, HSE06), 2 runs (95 to 97 atoms): 987 to 6,787 s each on 16 vCPUs (AMD EPYC, Intel Xeon).", "single points of a free atom or molecule in VASP, in several spin states (r²SCAN, HSE06) (2 atoms): 156 s on 16 vCPUs (AMD EPYC)."]}